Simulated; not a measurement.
{"film": "amorphous In–Ga–Zn oxide (In:Ga:Zn = 1:1:4)", "defect": "one or two trapped holes", "method": "Plane-wave PAW DFT in our DFT code, at the one k-point (¼, ¼, ¼) and at the film's own fixed lattice. r²SCAN found the structures, with the middle of a smooth cutoff at 330 eV in the searches and then at 540 eV. HSE06, DD-PBE0 and HISS are single points at those structures, at 510 eV. DD-PBE0 has 1/ε∞ = 0.272 of exact exchange, by the film's calculated ε∞, and HISS is a double range-separated hybrid. An even number of electrons was relaxed without spin, and then tested for a lower magnetic state in r²SCAN, but not in the hybrids. \"HSE06, relaxed\" is no single point, but has each structure converged again in HSE06. At each charge DFT relaxed starting structures about the site. Where a first round of those gave a form of the wanted sort, with an even number of electrons, a learned potential proposed more. The lowest form of that sort was taken, which needn't be the lowest in the cell. Where hops were searched, it then settled, step by step, into any lower minimum that it reaches with its charge kept, either over less than 0.2 eV or, if that minimum is no hop away, by a way no higher than its lowest hop. The film wasn't annealed about it. No atom comes or goes, and charge 0 is the perfect film. At +2 two O are bonded, as a peroxide. The first starts lay within about 3.5 Å of the chosen O, and were followed wherever they relaxed to. At +1 one hole is trapped, within 4.2 Å of the chosen O, and may lie on other atoms. A single hole counts as trapped if two atoms have at least 0.45 of its spin in r²SCAN, by Hirshfeld's moments. r²SCAN tends to spread a hole, and to distort the film too little about it. It may find none where a hybrid would, and the hybrids' single points may bind one too weakly. That, or a missed form, would make the correlation energy U too low. So a hole was also relaxed in HSE06 directly, with the metals pushed back from one O near the defect, and the spin set there. It began from r²SCAN's lowest minimum, or from the form with no hole, and r²SCAN's starts may include its result. In \"HSE06, relaxed\", levels and comparisons between sites take the lower of the two forms, unless that hole went over 4.2 Å away. Where it's over 0.1 eV the lower, those comparisons leave out the other methods' values that involve this charge, as a film's means always do. They leave out those values in every method where HSE06's hole didn't stay at the defect, and r²SCAN's lies over 0.2 eV above one that spread or went elsewhere. A formation energy has the Fermi level at the same method's conduction edge and has Kumagai and Oba's correction for a charge's images. A level (q/q′) is the Fermi level at which those charges' lowest forms tie. Unless they say otherwise, levels are counted from the same method's conduction edge in the perfect cell, with its atoms at rest, so a positive one is in the band. The valence edge is that cell's highest filled level, and a level under it means that the holes would rather be in the band. Two charges' forms may lie at different places, and what is calculated from both then includes the energy of that move. A site that has no such form, as one that traps nothing, has no value. Two sites that lead to one form count once. Each quantity is over the sites that have it in all the methods shown, if there are at least four, and a method that lacks over a fifth of its sites isn't shown. Any groups are by the metals about the defect's anion, or for a level or a filling about the O that was taken out.", "film's_making": "The film is modelled by 6 cubic, periodic and stoichiometric cells of 156 atoms, with no surface and no hydrogen of their own. A learned potential cooled each from a melt, at 10 K/ps from 1,900 to 700 K, at no pressure. 2 more of this film's cells were dropped for beginning to crystallise. r²SCAN relaxed the cells to zero pressure, though a cube keeps a shear stress of about 1 GPa, and aged them: it put a vacancy (neutral, and +2) or a proton at each O, or a hydride beside each metal atom, relaxed, undid that and relaxed again, and kept any form that was over 0.04 eV lower with no O–O or metal–metal bond. A wider search can still find lower ones. A sputtered or ALD film isn't made so, and its structure may differ.", "known_errors": {"levels": "At 30 sites of ten such defects in three compositions, r²SCAN's search was repeated with up to twice the starts and other random shakes. Of their 55 forms, 51 kept their energy within 0.05 eV. The other four differed by 0.3 to 0.5 eV (20 to 35% of r²SCAN's mean gap), two each way, so a search can miss a lower form. In cells four times as large, relaxed again in r²SCAN at the lower cutoff and with no new search, 55 formation energies moved by 0.13 eV, and 39 levels by 0.12 (root mean squares; both about 9% of that gap). Those of charged added O, of two holes and of two trapped electrons moved by up to 0.5. One lone hole spread further there. At the same structures, 16 r²SCAN levels differed in VASP by 0.04 eV, and 47 formation energies by 0.08 (root mean squares; 3 and 6% of that gap). From each method's conduction edge, 27 two-electron levels of added O, and of N, F or Cl in an O's place, lay on average 0.60 eV higher in r²SCAN than in the RPA with G₀W₀'s edge, and 0.42 higher in HSE06 (20 and 14% of G₀W₀'s gap). DD-PBE0's and HISS's differed from the RPA's by 2 and 4% of it (root mean squares)."}, "lab_check": {"levels": "No energy or level of this defect in an amorphous film was compared with a measurement, so those and their trends with composition are unchecked. We found no sound measured energy of a peroxide of In, Ga or Zn. In crystals, the enthalpies of making Li₂O₂, SrO₂ and BaO₂ from their metals' oxides and O₂ were compared with measured ones, at 298 K and with r²SCAN's harmonic modes. HSE06's were too high by 0.29 eV for each added O (a root mean square; 49% of their size), which misses our bar of 0.2 eV, DD-PBE0's by 49%, HISS's by 41% and r²SCAN's by 27%. HSE06's changes between metals were off by 17% of the measured changes, within our bar of 50%. In crystalline β-Ga₂O₃ a spin resonance is put down to a hole that traps itself on one O, though that is disputed. r²SCAN's search found none there, which is a miss. HSE06's direct relaxation was added after that, and so doesn't count, but traps one, with its level 0.14 eV (3% of the gap) over the valence edge. HSE06's gap of amorphous InGaZnO₄ is 21% under measured ones, and DD-PBE0's and HISS's are 8 to 9% over."}, "density_g/cm³": 5.7, "sites": "6 in 6 cells, each an O that was chosen for having the largest share of its cell's highest filled level in r²SCAN", "of_which_are_in_a_lower_form_of_their_cell,_to_which_the_defect_led,_and_needn't_be_typical": 2, "mean_gap_eV": {"r²SCAN": 1.23, "HSE06": 2.39, "DD-PBE0": 3.3, "HISS": 3.29, "HSE06, relaxed": 2.43}, "sites_with_a_form_from_r²SCAN's_search,_by_charge": {"+2": 6, "+1": 4}, "the level (+2/0) from the conduction edge, in eV": {"sites": 6, "mean": {"r²SCAN": -1.51, "HSE06": -1.7, "DD-PBE0": -2.1, "HISS": -2.13, "HSE06, relaxed": -1.71}, "standard_deviation": {"r²SCAN": 0.21, "HSE06": 0.23, "DD-PBE0": 0.24, "HISS": 0.27, "HSE06, relaxed": 0.23}, "least": {"r²SCAN": -1.84, "HSE06": -2.03, "DD-PBE0": -2.43, "HISS": -2.47, "HSE06, relaxed": -2.04}, "most": {"r²SCAN": -1.21, "HSE06": -1.35, "DD-PBE0": -1.73, "HISS": -1.7, "HSE06, relaxed": -1.36}}, "the level (+2/+1) from the conduction edge, in eV": {"sites": 6, "mean": {"HSE06, relaxed": -1.41}, "standard_deviation": {"HSE06, relaxed": 0.38}, "least": {"HSE06, relaxed": -1.88}, "most": {"HSE06, relaxed": -0.82}}, "the level (+1/0) from the conduction edge, in eV": {"sites": 6, "mean": {"HSE06, relaxed": -2.02}, "standard_deviation": {"HSE06, relaxed": 0.13}, "least": {"HSE06, relaxed": -2.21}, "most": {"HSE06, relaxed": -1.9}}, "the level (+2/0) over the valence edge, in eV": {"sites": 6, "mean": {"r²SCAN": -0.27, "HSE06": 0.69, "DD-PBE0": 1.2, "HISS": 1.16, "HSE06, relaxed": 0.72}, "standard_deviation": {"r²SCAN": 0.22, "HSE06": 0.22, "DD-PBE0": 0.23, "HISS": 0.26, "HSE06, relaxed": 0.22}, "least": {"r²SCAN": -0.64, "HSE06": 0.35, "DD-PBE0": 0.86, "HISS": 0.81, "HSE06, relaxed": 0.38}, "most": {"r²SCAN": 0.05, "HSE06": 1.04, "DD-PBE0": 1.57, "HISS": 1.6, "HSE06, relaxed": 1.07}}, "the level (+2/+1) over the valence edge, in eV": {"sites": 6, "mean": {"HSE06, relaxed": 1.02}, "standard_deviation": {"HSE06, relaxed": 0.36}, "least": {"HSE06, relaxed": 0.55}, "most": {"HSE06, relaxed": 1.61}}, "the level (+1/0) over the valence edge, in eV": {"sites": 6, "mean": {"HSE06, relaxed": 0.41}, "standard_deviation": {"HSE06, relaxed": 0.15}, "least": {"HSE06, relaxed": 0.22}, "most": {"HSE06, relaxed": 0.64}}, "the correlation energy U, which is the second electron's level less the first's, in eV": {"sites": 6, "mean": {"HSE06, relaxed": -0.61}, "standard_deviation": {"HSE06, relaxed": 0.33}, "least": {"HSE06, relaxed": -1.09}, "most": {"HSE06, relaxed": -0.15}}, "the formation energy at charge +2, in eV": {"sites": 6, "mean": {"r²SCAN": 3.01, "HSE06": 3.4, "DD-PBE0": 4.19, "HISS": 4.25, "HSE06, relaxed": 3.43}, "standard_deviation": {"r²SCAN": 0.42, "HSE06": 0.46, "DD-PBE0": 0.48, "HISS": 0.55, "HSE06, relaxed": 0.46}, "least": {"r²SCAN": 2.42, "HSE06": 2.7, "DD-PBE0": 3.46, "HISS": 3.39, "HSE06, relaxed": 2.73}, "most": {"r²SCAN": 3.68, "HSE06": 4.06, "DD-PBE0": 4.85, "HISS": 4.94, "HSE06, relaxed": 4.09}}, "the formation energy at charge +1, in eV": {"sites": 6, "mean": {"HSE06, relaxed": 2.02}, "standard_deviation": {"HSE06, relaxed": 0.13}, "least": {"HSE06, relaxed": 1.9}, "most": {"HSE06, relaxed": 2.21}}}